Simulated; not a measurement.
{"formula": "NaSi2N3", "space_group": "Cmc2_1", "property": "relaxed structure and formation energy", "method": {"name": "r²SCAN", "program": "dft", "known_error": "On compounds other than oxides and halides in our tests, it missed measured formation enthalpies by 0.06 eV per atom and volumes by 1.6% on average. Its competing phases and elements may have used any of our builds. Put on one zero, their energies agreed within 0.13 meV per atom in nine of ten, but about one magnetic run in fifty ended in another state."}, "notes": ["A learned potential took the relaxation's first steps, and DFT finished it. No distortion of lower symmetry was looked for, except any that an order of spins or orbitals brings, so the crystal may be unstable against one.", "The hull is built from a list of measured and predicted phases of these elements, in the same method. Most of those were relaxed by a learned potential and then loosely by DFT, which in a few left the potential's cell as it was.", "A label such as N1 counts that element's sites, in the structure's order.", "The formation energy is relative to bcc Na, diamond Si and N₂ molecules.", "Our list of phases has no other structure of this formula, so none was compared.", "The gap in r²SCAN is typically 20 to 30% too narrow, by our tests."], "structure": {"cell": {"a": 9.453, "b": 5.489, "c": 4.875}, "sites": [["Na", "4a", 0, 0.1638, 0], ["Si", "8b", 0.1708, 0.3462, 0.4728], ["N", "4a", 0, 0.2735, 0.5152], ["N", "8b", 0.2192, 0.3747, 0.1253]], "relaxed_in": "r²SCAN", "before_relaxation": {"source": "a calculated one from the Materials Project", "space_group": "Cmc2_1", "cell": {"a": 9.454, "b": 5.487, "c": 4.874}, "sites": [["Na", "4a", 0, 0.1641, 0], ["Si", "8b", 0.1707, 0.3461, 0.4715], ["N", "4a", 0, 0.2733, 0.5141], ["N", "8b", 0.2191, 0.3747, 0.124]]}}, "values": {"formation_energy_eV_per_atom": -1.218, "energy_above_hull_meV_per_atom": 0, "cohesive_energy_eV_per_atom": 5.35, "band_gap_eV": 4.94, "gap_is_direct": false, "least_direct_gap_eV": 5.0, "density_g_per_cm3": 3.18, "volume_Å3_per_atom": 10.54, "magnetic_order": "none", "dimensions_of_bonding": 3, "is_polar": true, "nearest_neighbours_Å": {"Si–N": 1.68, "Na–N": 2.4}, "neighbours": {"Na": "10 N (5 at 2.40 to 2.58 and 5 at 3.09 to 3.23 Å), 2 Si at 2.99 Å and 2 Na at 3.03 Å [2 more N at 3.75 Å]", "Si": "4 N (1 at 1.68 and 3 at 1.76 Å) [SiN₄ tetrahedron, angles 105 to 114°]", "N1": "2 Si at 1.68 Å (149° apart) and 4 Na (3 at 2.40 to 2.58 and 1 at 3.09 Å)", "N2": "3 Si at 1.76 Å and 1 Na at 2.45 Å"}, "shortest_distances_of_other_pairs_Å": {"Si–Si": 2.96}, "lowest_mixture_of_other_formulas": [{"formula": "Na3Si3N5", "space_group": "P-1", "share_of_atoms": 0.611, "formation_energy_eV_per_atom": -0.961, "structure_is_from": "the Materials Project"}, {"formula": "Si3N4", "space_group": "P6_3/m", "share_of_atoms": 0.389, "formation_energy_eV_per_atom": -1.283, "structure_is_from": "the Materials Project"}], "energy_above_that_mixture_meV_per_atom": -132}, "measured": ["Measured: volume 10.59 Å³/atom (293 K, diffraction)."], "notes_on_the_results": {"notes": ["Through its 10 N, Na shares faces with 2 Na and 2 Si, edges with 2 Na and 8 Si, and corners with 12 Na and 4 Si. Through its 4 N, Si shares a face with 1 Na, edges with 4 Na, and corners with 2 Na and 7 Si (Si–N–Si 115 to 149°).", "The relaxed crystal is itself among the listed phases, one from the Materials Project, and the Materials Project or the COD lists a sample in its space group.", "No moments survive from a start with parallel spins.", "The band gap is indirect, from a point near k = (0, 0, 0.27) to Γ. The least direct gap lies at Γ. Here k is in the reciprocal axes of the conventional cell."]}, "run_times": {"relaxation_and_ground_state": ["r²SCAN single point, 2 runs (12 atoms): 8 s (72 k-points, spin-polarised) and 11 s (300 k-points) on 4 vCPUs (AMD EPYC).", "r²SCAN relaxation (12 atoms, 72 k-points, 5 steps): 11 s on 4 vCPUs (AMD EPYC).", "r²SCAN single point with band energies, 2 runs (12 atoms, 72 k-points): 5 s (bands at 12 k-points) and 18 s (bands at 101 k-points) on 4 vCPUs (AMD EPYC).", "Together these used 3.5 vCPU-minutes."]}}